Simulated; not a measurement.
{"formula": "KScIn2Cl6", "space_group": "R-3", "property": "orbital make-up of the electronic states", "method": {"name": "r²SCAN+rVV10, with Löwdin's projections of the states", "program": "our DFT code", "known_error": "In our tests on 61 crystals, our DFT code and VASP agreed within 0.05 eV on a centre and 1 point on a share nine times in ten, but another choice of orbitals often changes a share by 10 to 60% of itself, and typically moves a centre by 0.1 eV, or by 0.3 for an early metal's d and 0.7 for a metal's p."}, "notes": ["Our DFT code projects the states on free atoms' orbitals, made orthogonal by Löwdin's method, and our own script averages over energy, so counts and shares are approximate.", "A shell's centre is the mean energy of the middle 80% of its filled states, over all its element's atoms, and its marks are the means around their 10% and 90% points. Its count includes its share of the bonds, so a formally empty shell has one too.", "Energies are from the valence-band top, and states are counted down to −17 eV. A shell may have gaps between its marks, so its centre is a mean and needn't be a level. Weight in a distant band can pull a mark far out, and the centre too.", "The shares of the highest filled and the lowest empty state are means over any states that are degenerate with them. Those within 0.3 eV can differ, since a flatter band nearby can outweigh that state.", "The rest of the states lies in shells that aren't named, such as most elements' outer s, or in no orbital, as between the atoms. Most metals' empty p shells aren't projected on, so their neighbours' counts and shares take in part of that weight.", "The d shell of Sc is wide enough to take in part of the neighbours' states, so its weight in the filled states can be too high.", "These states are calculated without spin–orbit coupling, which would split In 5p.", "The remaining notes are on the crystal's structure and ground state.", "The gap of a halide in r²SCAN+rVV10 is typically 25 to 35% too narrow, by our tests."], "caution": "The crystal's structure or ground state is in some doubt; see the notes after the results.", "structure": {"cell": {"a": 7.92, "c": 16.117}, "sites": [["K", "3a", 0, 0, 0], ["Sc", "3b", 0, 0, 0.5], ["In", "6c", 0, 0, 0.2641], ["Cl", "18f", 0.0423, 0.2711, 0.5913]], "relaxed_in": "r²SCAN+rVV10", "starting_structure": "a calculated one from the Alexandria database"}, "values": {"filled_shells": {"K 3p": {"electrons_per_atom": 6.0, "centre_eV": -12.36, "lower_mark_eV": -12.4, "upper_mark_eV": -12.3}, "Sc 3d": {"electrons_per_atom": 1.5, "centre_eV": null, "lower_mark_eV": null, "upper_mark_eV": -1.9}, "In 5s": {"electrons_per_atom": 1.9, "centre_eV": -1.73, "lower_mark_eV": -4.3, "upper_mark_eV": -0.1}, "In 5p": {"electrons_per_atom": 0.8, "centre_eV": null, "lower_mark_eV": null, "upper_mark_eV": -0.8}, "Cl 3p": {"electrons_per_atom": 5.5, "centre_eV": -2.44, "lower_mark_eV": -3.8, "upper_mark_eV": -1.4}}, "shares_within_0.3_eV_of_the_valence_band_top_percent": {"In 5s": 53, "Cl 3p": 39, "In 5p": 5, "Sc 3d": 2, "the rest": 1}, "shares_within_0.3_eV_of_the_conduction_band_bottom_percent": {"Sc 3d": 83, "Cl 3p": 8, "In 5p": 6, "the rest": 3}, "shares_of_the_highest_filled_state_percent": {"In 5s": 52, "Cl 3p": 34, "In 5p": 8, "Sc 3d": 5, "the rest": 1}, "shares_of_the_lowest_empty_state_percent": {"Sc 3d": 83, "In 5p": 11, "Cl 3p": 3, "the rest": 3}}, "ground_state": {"method": "r²SCAN+rVV10", "program": "our DFT code", "energy_above_hull_meV_per_atom": 16, "magnetic_order": "none"}, "notes_on_the_results": {"notes": ["Part of Sc 3d lies far down, among the s bands, which pull its lower mark down to −11.8 eV, and can pull its centre too, which comes out at −3.61 eV, so neither is given as a value.", "Part of In 5p lies far down, among the s bands, which pull its lower mark down to −14.7 eV, and can pull its centre too, which comes out at −4.66 eV, so neither is given as a value.", "The highest energy at which K 3p holds most of the states is −12.31 eV, and the next band begins 7.70 eV above that.", "The remaining notes are on the crystal's structure and ground state.", "The crystal's relaxation moved far from the starting structure.", "The crystal's relaxation began in space group R3 with 10 atoms in the primitive cell, and ended within 0.03 Å of the higher symmetry of space group R-3."]}, "run_times": {"this_property": ["Our DFT code, r²SCAN+rVV10 single point with density of states (10 atoms, 4×4×4 k-mesh, 9×9×9 k-mesh for the density of states): 33 s on 16 vCPUs (Intel Xeon)."]}}